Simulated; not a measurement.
{"material": "amorphous SiO₂/largely crystalline HfO₂ with an oxide layer of 75% Ba and 25% Eu", "family": "dipole layers between amorphous silica and largely crystalline hafnia", "design": {"dopant": "Eu", "codopant": "Ba", "share": 75}, "added_cations_1e14_per_cm2": {"Ba": 5.44, "Eu": 1.81}, "method": "Learned potentials made this structure. NEP89 quenched the two films, and PET-MAD relaxed them, and then, with every mass set to 25 u, melted the middle of the stack at 5000 K, held it at 3200 K for 4.5 ps, cooled it to 1400 K in 9 ps and then to 100 K, and relaxed it. r²SCAN in VASP at 420 eV (PAW, Γ point, dipole correction) then relaxed it for up to 12 steps, towards 0.12 eV/Å. Atoms tagged 0 stayed where the potentials put them, and those tagged 2 moved as one body. A threshold shift is the vacuum step of a blank, which is the same stack with a layer of HfO₂, less this stack's. The learned potential is poor for open 4f shells, so it melted Y in place of Eu, and only the DFT relaxation tells the two apart. There Eu is trivalent, with its 4f electrons held in the core, so their levels are left out of the gap. Our DFT code has no PAW file of Eu, Gd or Yb with 4f in the core, so VASP calculated these cells. The undoped ones are our DFT code's.", "check_against_measurements": "This method missed its check: for six elements, differences between mean shifts were 0.32 V off, where 0.25 was allowed and predicting no change gives 0.44. That supports a large change's direction, and not its size. The other quantities are unchecked. No measured shift was compared for Ba. No measured shift was compared for Eu.", "limits": "There is no silicon channel, gate metal or fixed charge, and the layer was put at the interface by hand. The potentials have no explicit long-range electrostatics. PET-MAD's energies favour large dipoles more than r²SCAN's do, so it probably exaggerates differences between layers. The slab's free faces can set its gap. The melt's height is fixed by an assumed volume for each oxide, which the added thickness mostly repeats.", "note": "This is one small glass. Its step scatters from glass to glass by 0.6 to 1.2 V, depending on the layer, so only the mean of many is a prediction. A state's shares are of its weight inside VASP's PAW spheres, and another division would give other shares.", "zero_of_the_shifts": "The blank only adds HfO₂ to HfO₂, which should shift nothing, yet its vacuum step lies 0.26 ± 0.05 V from that of the stack with no layer, for an unknown cause. So the zero of these shifts is unsure by about that much, and those from the blank were mostly more negative than the measured ones.", "threshold_shift_of_all_cells_V": {"mean": -1.198, "standard_error": 0.086, "cells": 127, "mean_from_the_stack_with_no_layer": -0.934}, "r2SCAN": {"vacuum_step_hafnia_less_silica_eV": -0.495, "slab_gap_eV": 4.195, "highest_filled_state_shares": {"O": 0.97, "Si": 0.02, "Hf": 0.0, "Ba": 0.0, "Eu": 0.01}, "lowest_empty_state_shares": {"O": 0.51, "Si": 0.22, "Hf": 0.05, "Ba": 0.18, "Eu": 0.05}, "threshold_shift_V": -0.795, "largest_force_left_eV_per_angstrom": 0.451, "dopants": {"Ba": {"effective_coordination_number": 5.11, "oxygen_bond_angstrom": 2.695, "share_of_its_oxygens_on_Si": 0.67, "share_of_its_oxygens_on_Hf": 0.37}, "Eu": {"effective_coordination_number": 5.77, "oxygen_bond_angstrom": 2.291, "share_of_its_oxygens_on_Si": 0.33, "share_of_its_oxygens_on_Hf": 0.67}}, "Si_O_Si_bridges": 42, "oxygens_on_one_Si": 12, "O_O_bonds": 0}, "structure_from_the_learned_potentials": {"cell_angstrom": [10.5, 10.5, 30.0], "elements": "O O O Si O Si Si Si Si O O O Si O O Si O O Si O Si O O Si O Si O Si O Si O O O O O Si O O Si O Si O O O O O O Si O O O O O O O Si O Si Si Si Si O Si O O O O O Si O O O O Hf O Hf Hf O O O O O O O O O Hf Hf O O O Hf O Hf O O O O Hf O Hf O O O Hf O Hf Hf O O O O Hf Hf Hf O Hf Hf O Hf O O O Hf Hf Hf O O O Hf O Hf O O O O O O O O Hf O O O O O Ba Ba Eu O Eu Ba O Ba O O Ba O Ba O O", "tags": "10100111100101111100001100001000111111010101001000010001111010110101010022122122122221112121112222212211211121221221111211112212122111212111122211111111111111111", "positions_angstrom": [[3.185, 5.555, 9.906], [8.64, 5.703, 7.778], [2.137, 9.739, 9.24], [5.654, 4.928, 6.968], [6.681, 10.021, 9.077], [5.721, 0.819, 9.333], [4.132, 6.526, 16.992], [0.147, 5.031, 12.177], [1.729, 4.936, 9.49], [6.353, 4.644, 8.414], [8.553, 8.902, 7.66], [5.547, 6.619, 16.15], [1.719, 0.686, 8.759], [6.521, 1.806, 10.417], [4.291, 3.941, 13.992], [9.056, 10.45, 11.677], [4.329, 0.604, 10.006], [2.174, 1.928, 12.749], [2.967, 1.622, 6.19], [2.766, 3.223, 5.879], [8.082, 9.222, 9.157], [2.188, 3.916, 8.248], [8.292, 7.86, 10.08], [1.31, 1.033, 11.768], [8.873, 7.211, 5.631], [7.969, 4.474, 8.625], [9.904, 9.843, 5.619], [2.728, 4.519, 6.832], [6.98, 5.585, 12.214], [0.227, 0.651, 6.16], [0.451, 7.987, 7.0], [4.494, 1.259, 5.696], [9.367, 4.098, 12.507], [9.004, 10.288, 10.049], [8.25, 4.341, 10.193], [3.676, 7.109, 9.471], [1.469, 1.528, 10.167], [7.629, 0.365, 12.315], [8.563, 2.838, 6.237], [1.8, 9.965, 11.875], [8.208, 5.837, 6.207], [5.189, 1.342, 12.765], [2.876, 1.287, 7.784], [7.165, 3.041, 12.493], [8.455, 3.114, 7.85], [5.592, 3.574, 6.103], [4.384, 6.54, 18.604], [9.53, 8.482, 6.446], [0.432, 0.506, 7.775], [6.58, 5.996, 6.16], [1.726, 0.815, 5.498], [0.982, 5.318, 13.49], [4.114, 5.325, 7.094], [0.811, 6.047, 8.786], [7.326, 1.817, 5.821], [9.63, 7.81, 11.084], [3.066, 7.892, 10.848], [1.896, 8.976, 10.608], [6.752, 7.761, 15.788], [1.43, 6.865, 7.534], [6.578, 1.592, 12.047], [1.761, 5.754, 6.383], [7.892, 4.362, 11.801], [1.045, 4.424, 10.872], [8.563, 4.352, 5.551], [6.034, 9.17, 15.405], [5.712, 1.647, 7.935], [5.221, 7.289, 9.528], [5.797, 2.002, 6.364], [0.47, 8.256, 10.353], [2.737, 7.598, 8.165], [9.898, 2.016, 5.856], [8.25, 3.064, 22.689], [9.724, 10.063, 24.074], [6.779, 10.089, 18.878], [9.725, 3.063, 24.074], [1.886, 8.313, 22.97], [4.402, 8.409, 20.34], [0.519, 4.811, 24.441], [2.999, 6.563, 22.686], [9.495, 2.822, 18.751], [5.72, 6.565, 22.492], [8.578, 1.314, 24.502], [3.327, 4.813, 24.5], [8.248, 6.566, 22.69], [1.649, 1.411, 20.89], [5.477, 3.034, 20.32], [5.422, 10.145, 20.392], [0.519, 8.314, 24.444], [6.858, 4.782, 20.858], [5.719, 10.063, 22.493], [8.214, 1.238, 19.211], [4.352, 4.819, 20.469], [0.484, 6.435, 20.318], [0.473, 3.062, 22.486], [5.768, 1.313, 24.449], [3.002, 3.063, 22.685], [8.579, 8.315, 24.502], [4.473, 3.062, 24.076], [8.043, 0.996, 17.13], [7.137, 1.314, 22.978], [3.326, 1.314, 24.499], [7.022, 6.403, 18.935], [6.87, 1.29, 20.848], [7.138, 4.814, 22.976], [4.431, 10.368, 17.987], [5.593, 6.502, 20.361], [0.503, 10.289, 20.384], [0.47, 10.062, 22.487], [9.683, 4.8, 20.348], [0.471, 6.564, 22.487], [8.58, 4.816, 24.501], [8.012, 8.29, 19.048], [7.135, 8.315, 22.979], [1.888, 4.812, 22.97], [9.348, 9.834, 19.272], [2.981, 4.697, 18.938], [3.105, 1.428, 18.232], [1.651, 3.102, 18.694], [4.47, 10.063, 24.077], [1.352, 8.356, 20.71], [9.264, 8.911, 12.241], [1.699, 4.745, 20.789], [8.198, 4.647, 18.962], [1.887, 1.314, 22.97], [9.724, 6.564, 24.073], [1.738, 10.39, 18.748], [5.768, 4.813, 24.446], [3.182, 7.764, 16.615], [4.471, 6.562, 24.076], [5.723, 3.062, 22.492], [6.207, 0.151, 16.8], [9.611, 7.098, 19.016], [5.522, 1.655, 15.816], [3.326, 8.313, 24.498], [8.717, 4.782, 17.025], [0.519, 1.314, 24.441], [9.655, 1.348, 20.697], [3.382, 5.11, 16.79], [6.958, 3.016, 18.929], [0.355, 3.018, 20.338], [2.998, 10.064, 22.686], [8.247, 10.064, 22.69], [5.767, 8.313, 24.451], [1.744, 6.404, 18.776], [9.871, 6.367, 11.657], [3.197, 6.036, 14.063], [6.628, 4.198, 15.133], [3.796, 1.966, 14.481], [7.682, 6.977, 14.772], [2.866, 8.458, 18.745], [6.162, 7.894, 11.777], [7.693, 8.237, 17.056], [9.878, 6.759, 16.193], [10.208, 0.98, 12.129], [4.26, 3.107, 18.587], [10.443, 2.441, 16.504], [2.52, 1.674, 16.371], [3.922, 2.939, 10.971], [4.328, 1.273, 20.32], [6.974, 8.255, 20.826]]}, "structure_after_r2SCAN": {"cell_angstrom": [10.5, 10.5, 30.0], "elements": "O O O Si O Si Si Si Si O O O Si O O Si O O Si O Si O O Si O Si O Si O Si O O O O O Si O O Si O Si O O O O O O Si O O O O O O O Si O Si Si Si Si O Si O O O O O Si O O O O Hf O Hf Hf O O O O O O O O O Hf Hf O O O Hf O Hf O O O O Hf O Hf O O O Hf O Hf Hf O O O O Hf Hf Hf O Hf Hf O Hf O O O Hf Hf Hf O O O Hf O Hf O O O O O O O O Hf O O O O O Ba Ba Eu O Eu Ba O Ba O O Ba O Ba O O", "tags": "10100111100101111100001100001000111111010101001000010001111010110101010022122122122221112121112222212211211121221221111211112212122111212111122211111111111111111", "positions_angstrom": [[3.146, 5.616, 9.936], [8.64, 5.703, 7.778], [2.094, 9.728, 9.218], [5.654, 4.928, 6.968], [6.681, 10.021, 9.077], [5.703, 0.795, 9.31], [4.236, 7.3, 16.11], [0.102, 5.026, 12.206], [1.713, 4.944, 9.499], [6.353, 4.644, 8.414], [8.553, 8.902, 7.66], [5.654, 7.39, 15.284], [1.719, 0.686, 8.759], [6.531, 1.798, 10.342], [4.178, 4.156, 13.131], [9.073, 10.486, 11.614], [4.31, 0.539, 9.961], [2.036, 2.154, 12.591], [2.967, 1.622, 6.19], [2.766, 3.223, 5.879], [8.082, 9.222, 9.157], [2.188, 3.916, 8.248], [8.366, 7.881, 10.099], [1.265, 1.141, 11.674], [8.873, 7.211, 5.631], [7.969, 4.474, 8.625], [9.904, 9.843, 5.619], [2.728, 4.519, 6.832], [6.991, 5.551, 12.258], [0.227, 0.651, 6.16], [0.451, 7.987, 7.0], [4.494, 1.259, 5.696], [9.351, 4.061, 12.503], [9.034, 10.292, 9.992], [8.254, 4.359, 10.193], [3.709, 7.13, 9.433], [1.442, 1.59, 10.085], [7.624, 0.328, 12.225], [8.563, 2.838, 6.237], [1.817, 10.088, 11.827], [8.208, 5.837, 6.207], [5.134, 1.287, 12.57], [2.876, 1.287, 7.784], [7.166, 2.983, 12.44], [8.455, 3.114, 7.85], [5.592, 3.574, 6.103], [4.508, 7.336, 17.722], [9.53, 8.482, 6.446], [0.432, 0.506, 7.775], [6.58, 5.996, 6.16], [1.726, 0.815, 5.498], [0.86, 5.308, 13.583], [4.114, 5.325, 7.094], [0.811, 6.047, 8.786], [7.326, 1.817, 5.821], [9.706, 7.833, 11.101], [3.196, 7.988, 10.826], [1.964, 9.023, 10.625], [6.78, 8.61, 15.002], [1.43, 6.865, 7.534], [6.564, 1.556, 11.971], [1.761, 5.754, 6.383], [7.872, 4.322, 11.798], [1.033, 4.495, 10.909], [8.563, 4.352, 5.551], [5.962, 9.984, 14.748], [5.712, 1.647, 7.935], [5.258, 7.218, 9.413], [5.797, 2.002, 6.364], [0.626, 8.134, 10.446], [2.737, 7.598, 8.165], [9.898, 2.016, 5.856], [8.401, 3.891, 21.793], [9.875, 10.89, 23.177], [6.921, 10.876, 18.085], [9.877, 3.89, 23.178], [2.038, 9.14, 22.074], [4.556, 9.174, 19.538], [0.671, 5.638, 23.545], [3.151, 7.39, 21.79], [9.572, 3.688, 17.914], [5.872, 7.392, 21.596], [8.73, 2.141, 23.606], [3.478, 5.64, 23.604], [8.399, 7.393, 21.794], [1.831, 2.234, 19.884], [5.62, 3.88, 19.481], [5.521, 10.954, 19.526], [0.67, 9.141, 23.548], [7.014, 5.589, 19.974], [5.87, 10.89, 21.596], [8.352, 2.076, 18.36], [4.503, 5.68, 19.643], [0.626, 7.264, 19.442], [0.624, 3.889, 21.59], [5.919, 2.14, 23.553], [3.153, 3.89, 21.789], [8.73, 9.142, 23.606], [4.624, 3.889, 23.18], [8.111, 1.796, 16.321], [7.288, 2.142, 22.081], [3.477, 2.141, 23.603], [7.141, 7.242, 18.085], [7.012, 2.134, 19.953], [7.289, 5.641, 22.08], [4.502, 11.17, 17.468], [5.705, 7.353, 19.5], [0.57, 11.084, 19.52], [0.622, 10.889, 21.591], [9.826, 5.652, 19.495], [0.622, 7.391, 21.591], [8.731, 5.643, 23.605], [8.143, 9.093, 18.218], [7.286, 9.142, 22.083], [2.04, 5.639, 22.074], [9.426, 10.67, 18.445], [3.119, 5.526, 18.144], [3.036, 2.242, 17.827], [1.725, 4.011, 17.886], [4.622, 10.89, 23.181], [1.471, 9.16, 19.847], [9.467, 9.008, 12.199], [1.847, 5.589, 19.938], [8.309, 5.476, 18.162], [2.039, 2.141, 22.074], [9.875, 7.391, 23.177], [1.74, 11.096, 17.92], [5.919, 5.64, 23.55], [3.258, 8.498, 15.713], [4.622, 7.389, 23.18], [5.874, 3.89, 21.596], [6.308, 0.899, 16.161], [9.75, 7.952, 18.169], [5.531, 2.44, 15.393], [3.477, 9.14, 23.602], [8.734, 5.64, 16.217], [0.67, 2.141, 23.545], [9.808, 2.193, 19.832], [3.606, 5.818, 15.932], [7.036, 3.873, 18.013], [0.446, 3.883, 19.474], [3.15, 10.891, 21.79], [8.399, 10.891, 21.793], [5.918, 9.14, 23.555], [1.854, 7.173, 17.889], [9.84, 6.403, 11.76], [3.154, 6.242, 13.31], [6.476, 4.662, 14.942], [3.727, 2.262, 14.123], [7.682, 7.984, 13.865], [3.005, 9.267, 17.876], [6.172, 7.944, 11.732], [7.77, 9.06, 16.229], [9.889, 7.556, 15.254], [10.17, 1.076, 12.017], [4.311, 3.887, 17.871], [10.571, 3.348, 15.568], [2.471, 2.366, 15.938], [4.02, 3.055, 10.791], [4.465, 2.122, 19.65], [7.121, 9.076, 19.968]]}, "run_times": ["melt and quench of 2 cells with the learned potential PET-MAD, 64 runs (161 atoms): 1,944 to 5,264 s each on 4 vCPUs (AMD EPYC, Intel Xeon).", "r²SCAN relaxation in VASP, 128 runs (161 atoms): 1,142 to 6,429 s each on 16 vCPUs (AMD EPYC, Intel Xeon).", "HSE06 single point in VASP, 4 runs (161 atoms): 1,401 to 2,580 s each on 16 vCPUs (AMD EPYC)."]}